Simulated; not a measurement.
{"formula": "SrBiCuS3", "space_group": "P2_1/m", "property": "band gap under pressure", "method": {"name": "r²SCAN, from cells of slightly less and more volume with the shape and atoms relaxed, at 0 K", "program": "dft", "known_error": "In our tests of r²SCAN on nine mostly stiff crystals without moments, the gap's dE/d ln V was on average 1.0 eV from the measured one and its dE/dP 7 meV per GPa, though a soft crystal's error per GPa can be many times that."}, "notes": ["The remaining notes are on the crystal's structure and ground state.", "The ground state's two gaps alone don't show whether spin–orbit coupling has inverted the bands.", "r²SCAN puts Cu's and Ag's filled d levels too high, so such a compound's gap is typically 0.6 to 1.1 eV too narrow, and can close.", "With spin–orbit coupling a gap in r²SCAN is usually too narrow, unless the bands are inverted, so it needn't be nearer the real one than the gap without."], "caution": "Some of these results are doubtful; see the notes after them.", "structure": {"cell": {"a": 8.471, "b": 3.974, "c": 8.665, "beta": 102.6}, "sites": [["Sr", "2e", 0.178, 0.25, 0.2358], ["Bi", "2e", 0.6661, 0.25, 0.1688], ["Cu", "2e", 0.08, 0.25, 0.5825], ["S", "2e", 0.1057, 0.25, 0.8637], ["S", "2e", 0.5728, 0.25, 0.8331], ["S", "2e", 0.7949, 0.25, 0.4936]], "relaxed_in": "r²SCAN", "starting_structure": "a calculated one from the Alexandria database"}, "values": {"gap_slope_with_pressure_meV_per_GPa": 78.9, "gap_slope_with_log_volume_eV": -4.34, "least_direct_gap_slope_with_log_volume_eV": -4.45, "hydrostatic_bulk_modulus_GPa": 55.0}, "ground_state": {"method": "r²SCAN", "program": "dft", "energy_above_hull_meV_per_atom": 15, "band_gap_eV": 1.19, "band_gap_with_spin_orbit_eV": 0.54, "magnetic_order": "none"}, "notes_on_the_results": {"notes": ["With 2% less and more volume (steps of 0.02 in ln V), and the shape and atoms relaxed, the pressure changes by +1.15 and −1.05 GPa, which is a bulk modulus of 55.0 GPa. Each 1% of volume changes a by 0.39%, b by 0.26% and c by 0.33%, and the angles too.", "The r²SCAN gap changes by +84 meV when squeezed and by −89 meV when stretched, so dE/d ln V is −4.34 eV and dE/dP is 78.9 meV per GPa.", "The least direct gap changes by +88 meV when squeezed and by −90 meV when stretched, so its dE/d ln V is −4.45 eV and its dE/dP is 80.9 meV per GPa.", "Spin–orbit coupling more than halves the gap in r²SCAN, so these values, which leave it out, may be far off.", "The remaining notes are on the crystal's structure and ground state.", "The crystal lies 15 meV per atom above another structure of this formula, one built by analogy with a form of SrLaCuS₃, in space group Pnma."]}, "run_times": {"this_property": ["r²SCAN relaxation in a fixed cell, 7 runs (12 atoms, 150 k-points): from 12 s (3 steps) to 20 s (5 steps) on 16 vCPUs (AMD EPYC), summing to 2.0 min.", "r²SCAN single point with band energies, 3 runs (12 atoms, 36 k-points, bands at 63 k-points): 8 to 9 s each on 16 vCPUs (AMD EPYC), summing to 25 s.", "Together these used 39 vCPU-minutes."]}}